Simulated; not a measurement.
{"reaction": "AlMe2(OiPr) → AlMe2(OH) + propene", "what": "Loss of an alkene from OiPr in isopropoxodimethylaluminium (DMAI), in the gas", "ligands": {"Me": "methyl", "OiPr": "isopropoxo", "OH": "hydroxo"}, "about": "Each species is calculated as one uncharged molecule in vacuum, in its lowest form found, whatever its form in a real solid, liquid or vapour. Molecules are chosen to fill series, and some have never been made.", "series": ["Loss of an alkene from OiPr in MMe2(OiPr), in the gas", "Loss of an alkene from X in AlMe2X, in the gas", "Loss of an alkene from OiPr in Al(OiPr)Z2, in the gas"], "method": {"program": "The DFT code, in Gaussian basis sets, with all electrons and scalar relativity (X2C).", "structures": "Shapes, conformers and spins were searched with the learned potential OrbMol-v2. The lowest few of each spin were then relaxed in PBE0-D3(BJ), which also gave the harmonic vibrations. That used x2c-TZVPPall on C and H, and the energies' basis on other atoms.", "energies": "Single points on those structures, each with a search for lower electronic states, in x2c-TZVPPall (quadruple zeta from K on) with added diffuse functions, and with no counterpoise correction. Open shells are unrestricted, and so is a singlet where that lowers it. Each species has the spin that is lowest in ωB97M-V, which is the main method. ωB97M(2) is a double hybrid.", "CCSD(T)": "On restricted Hartree–Fock orbitals, in x2c-TZVPPall, plus MP2's change on going to x2c-QZVPPall with added diffuse functions. Hf to Hg instead have cc-pwCVTZ-PP and cc-pwCVQZ-PP, with core potentials. The valence is correlated, with any shells just under it, and the rest is frozen. It isn't extrapolated to a complete basis.", "thermal_terms": "An ideal gas at 1 bar, of rigid rotors with PBE0-D3(BJ)'s unscaled harmonic vibrations. The entropy of modes under about 100 cm⁻¹ is damped by Grimme's formula. Only one conformer counts, so entropies and free energies of floppy molecules are rough. All the methods share these terms, and the spin–orbit shift.", "charges_and_bond_orders": "Intrinsic charges and spin populations come from the DFT code's own form of intrinsic atomic orbitals, and bond orders are Wiberg–Mayer indices in similar orbitals.", "spin_orbit_coupling": "Only degenerate radicals' first-order lowering is counted, from their PBE0 orbitals, or for a free atom from the DFT code's built-in PBE atom."}, "check_against_measurements": "This kind of step is unchecked, as the check had no such case. On 16 measured enthalpies of reductive elimination (of H2, CH4, SiH4 or a halogen, mostly from groups 13 and 14), ωB97M-V is off by a mean of 11 kJ/mol (3.7%), and passes the marks that were set beforehand.", "check_of_the_search": "Of 139 random reactions that were searched again, with 2.5 times the effort and other random starts, 0 of 263 species and 2 of 32 saddles came out over 4 kJ/mol lower. The largest fall in a barrier was 41 kJ/mol (13%). The reaction enthalpies moved by a mean of 0.1 kJ/mol (0.04%). That leaves out 1 whose repeat hadn't ended.", "products_less_reactants": {"enthalpy_at_298_K_kJ_per_mol": {"ωB97M-V": 57.5, "PBE0-D3(BJ)": 66.2, "r²SCAN-D4": 61.6, "ωB97M(2)": 59.0, "CCSD(T)": 53.7}, "agreement": "The 5 values agree on its sign. They span 12 kJ/mol, or 22% of ωB97M-V's.", "its_parts_kJ_per_mol": {"ωB97M-V electronic energy": 68.4, "spin–orbit shift": 0.0, "PBE0-D3(BJ) zero-point energy": -13.0, "heating to 298 K": 2.1}, "PBE0-D3(BJ)_entropy_at_298_K_J_per_mol_K": 176, "ωB97M-V_Gibbs_energy_at_1_bar_kJ_per_mol": {"298 K": 5, "500 K": -33, "700 K": -72}, "D3(BJ)_dispersion's_part_of_PBE0's_value_kJ_per_mol": 9.6}, "barrier": {"path": "One step, in the reactant's spin, in which a hydrogen moves from the alkyl group's second carbon to the ligand's donor atom, whose bond to that group breaks. No other mechanism was searched, and one may be faster.", "search": "It's the lowest found in 24 tries with the learned potential OrbMol-v2, refined in PBE0-D3(BJ). Only the potential's own saddle, which lies close by, was followed downhill to both sides.", "check_against_measurements": "This kind of step is unchecked, as the check had no such case. A check on 9 measured activation energies (of β-hydride elimination from alkyls of B, Al and Ga, and of the decay of SiH4, Si2H6 and GeH4) missed its marks, as only 5 gave a saddle in PBE0. With ωB97M-V added for such saddles, 9 of the same cases give one, and ωB97M-V is off by a mean of 10 kJ/mol (6.3%), and most on Si2H6, whose saddle lies under its products. Its changes between like molecules are 83% off, and too few are clear for a verdict.", "from_the_separate_reactants_to_the_saddle_without_tunnelling": {"enthalpy_at_298_K_kJ_per_mol": {"ωB97M-V": 262.5, "PBE0-D3(BJ)": 257.6, "r²SCAN-D4": 242.8, "ωB97M(2)": 264.0, "CCSD(T)": 267.5}, "agreement": "The 5 values agree on its sign. They span 25 kJ/mol, or 9% of ωB97M-V's.", "its_parts_kJ_per_mol": {"ωB97M-V electronic energy": 283.1, "spin–orbit shift": 0.0, "PBE0-D3(BJ) zero-point energy": -21.0, "heating to 298 K": 0.4}, "PBE0-D3(BJ)_entropy_at_298_K_J_per_mol_K": 5, "ωB97M-V_Gibbs_energy_at_1_bar_kJ_per_mol": {"298 K": 261, "500 K": 260, "700 K": 258}, "D3(BJ)_dispersion's_part_of_PBE0's_value_kJ_per_mol": -0.6}, "saddle_in_PBE0-D3(BJ)": {"imaginary_wavenumber_cm⁻¹": 1907, "breaking": [{"bond": "C–H", "length_Å": 1.359, "order": 0.43}, {"bond": "O–C", "length_Å": 1.935, "order": 0.42}], "forming": [{"bond": "O–H", "length_Å": 1.28, "order": 0.35}], "moving_hydrogen's_intrinsic_charge_e": 0.34, "centre's_intrinsic_charge_e": 1.23, "atoms_Å": "Al 0.000 0.000 0.000; C -1.048 -0.479 1.576; H -1.501 0.398 2.046; H -0.451 -1.001 2.327; H -1.872 -1.145 1.299; C -0.549 1.425 -1.225; H -1.634 1.556 -1.246; H -0.211 1.247 -2.249; H -0.124 2.386 -0.912; C 3.708 -1.658 -0.628; C 3.024 -0.759 -1.474; C 3.345 0.689 -1.515; O 1.457 -0.818 -0.339; H 4.522 -1.266 -0.029; H 3.795 -2.692 -0.940; H 2.505 -1.481 -0.020; H 2.495 -1.155 -2.333; H 2.512 1.291 -1.872; H 3.657 1.045 -0.532; H 4.188 0.827 -2.201"}}, "rates": {"method": "Transition-state theory for this one path, with no tunnelling or recrossing. It's capped where the step or its reverse would outrun the collisions of hard spheres 5 Å across. It's the forward rate alone, in the high-pressure limit, so a small molecule at a reactor's pressure can be far slower, and a surface far faster. The rates aren't checked against measurements, and an error of 10 kJ/mol changes one 8-fold at 300 °C. The methods share their entropies, whose error can be tenfold too, and isn't in the spread.", "200 °C": {"log10_of_the_rate_per_s": {"ωB97M-V": -15.7, "PBE0-D3(BJ)": -15.2, "r²SCAN-D4": -13.5, "ωB97M(2)": -15.9, "CCSD(T)": -16.3}, "spread_across_methods_in_powers_of_ten": 2.7, "in_ωB97M-V": {"set_by": "the saddle", "ΔH_kJ_per_mol": 263, "log10_of_the_prefactor_of_exp(−ΔH/RT)_per_s": 13.4}}, "300 °C": {"log10_of_the_rate_per_s": {"ωB97M-V": -10.6, "PBE0-D3(BJ)": -10.1, "r²SCAN-D4": -8.8, "ωB97M(2)": -10.7, "CCSD(T)": -11.0}, "spread_across_methods_in_powers_of_ten": 2.2, "in_ωB97M-V": {"set_by": "the saddle", "ΔH_kJ_per_mol": 264, "log10_of_the_prefactor_of_exp(−ΔH/RT)_per_s": 13.5}}, "400 °C": {"log10_of_the_rate_per_s": {"ωB97M-V": -6.9, "PBE0-D3(BJ)": -6.5, "r²SCAN-D4": -5.4, "ωB97M(2)": -7.0, "CCSD(T)": -7.3}, "spread_across_methods_in_powers_of_ten": 1.9, "in_ωB97M-V": {"set_by": "the saddle", "ΔH_kJ_per_mol": 264, "log10_of_the_prefactor_of_exp(−ΔH/RT)_per_s": 13.6}}}, "species": [{"species": "AlMe2(OiPr)", "name": "isopropoxodimethylaluminium (DMAI)", "formula": "C5H13AlO", "spin": "singlet", "starts_relaxed": {"by the learned potential": 32, "by DFT, until clearly higher": 3}, "in_PBE0-D3(BJ)": {"bonds_to_the_centre": [{"ligand": "Me", "count": 2, "distances_Å": {"Al–C": 1.944}, "bond_order": 0.83, "relaxed_force_constant_N_per_m": 237, "ligand's_intrinsic_charge_e": -0.38}, {"ligand": "OiPr", "count": 1, "distances_Å": {"Al–O": 1.697}, "bond_order": 0.82, "relaxed_force_constant_N_per_m": 389, "ligand's_intrinsic_charge_e": -0.49}], "angles_degrees": {"C–Al–C": [125], "C–Al–O": [116, 118]}, "centre's_charge_e": {"intrinsic": 1.26, "Bader": 2.36}, "dipole_moment_D": 0.89, "highest_filled_level_eV": -7.51, "orbital_gap_eV": 7.06, "zero_point_energy_kJ_per_mol": 444.2, "entropy_at_298_K_J_per_mol_K": 440, "strongest_harmonic_infrared_bands_[cm⁻¹,km/mol]": [[720, 120], [765, 130], [1066, 127], [1202, 150], [3127, 124]], "atoms_Å": "Al 0.000 0.000 0.000; C -1.861 -0.371 -0.423; H -2.332 -0.948 0.379; H -1.961 -0.948 -1.344; H -2.444 0.548 -0.528; C 0.615 1.293 1.327; H -0.212 1.831 1.797; H 1.281 2.037 0.880; H 1.185 0.806 2.124; C 3.123 -0.512 -2.158; C 2.566 -0.912 -0.805; C 3.035 -2.294 -0.392; O 1.161 -0.894 -0.857; H 4.215 -0.514 -2.149; H 2.783 0.488 -2.433; H 2.779 -1.211 -2.923; H 2.924 -0.188 -0.057; H 2.632 -2.560 0.587; H 2.689 -3.036 -1.115; H 4.125 -2.339 -0.340"}}, {"species": "AlMe2(OH)", "name": "hydroxodimethylaluminium", "formula": "C2H7AlO", "spin": "singlet", "starts_relaxed": {"by the learned potential": 24, "by DFT, until clearly higher": 1}, "in_PBE0-D3(BJ)": {"bonds_to_the_centre": [{"ligand": "Me", "count": 2, "distances_Å": {"Al–C": 1.945}, "bond_order": 0.82, "relaxed_force_constant_N_per_m": 237, "ligand's_intrinsic_charge_e": -0.39}, {"ligand": "OH", "count": 1, "distances_Å": {"Al–O": 1.705}, "bond_order": 0.83, "relaxed_force_constant_N_per_m": 384, "ligand's_intrinsic_charge_e": -0.51}], "angles_degrees": {"C–Al–C": [125], "C–Al–O": [115, 120]}, "centre's_charge_e": {"intrinsic": 1.29, "Bader": 2.36}, "dipole_moment_D": 1.3, "highest_filled_level_eV": -7.65, "orbital_gap_eV": 7.13, "zero_point_energy_kJ_per_mol": 221.9, "entropy_at_298_K_J_per_mol_K": 351, "strongest_harmonic_infrared_bands_[cm⁻¹,km/mol]": [[384, 100], [595, 86], [690, 71], [736, 205], [862, 154]], "atoms_Å": "Al 0.000 0.000 0.000; C 0.420 -0.835 -1.705; H -0.426 -1.391 -2.116; H 1.241 -1.550 -1.586; H 0.743 -0.100 -2.446; C -1.256 -0.716 1.313; H -1.785 0.070 1.856; H -2.001 -1.369 0.853; H -0.727 -1.316 2.061; O 0.852 1.438 0.336; H 0.747 1.933 1.144"}}, {"species": "propene", "name": "propene", "formula": "C3H6", "smiles": "C=CC", "spin": "singlet"}], "run_times": ["search over shapes, conformers and spins, with the learned potential OrbMol-v2, 3 runs (9 to 20 atoms): 18 to 75 s each on 4 vCPUs (AMD EPYC).", "PBE0-D3(BJ) relaxations and vibrations, in the DFT code (20 atoms): 104 s on 8 vCPUs (AMD EPYC).", "single points in four functionals, with PBE0's charges and bond orders, in the DFT code, 2 runs (20 atoms): 47 to 52 s each on 8 vCPUs (AMD EPYC).", "PBE0-D3(BJ) relaxations and vibrations, in the DFT code, 2 runs (9 to 11 atoms): 12 to 28 s each on 4 vCPUs (AMD EPYC).", "single points in four functionals, with PBE0's charges and bond orders, in the DFT code, 2 runs (9 to 11 atoms): 27 to 46 s each on 4 vCPUs (AMD EPYC).", "CCSD(T) in a triple-zeta basis, and MP2 in a quadruple-zeta one, in the DFT code, 2 runs (20 atoms): 136 to 144 s each on 16 vCPUs (AMD EPYC).", "CCSD(T) in a triple-zeta basis, and MP2 in a quadruple-zeta one, in the DFT code, 2 runs (9 to 11 atoms): 7 to 14 s each on 8 vCPUs (AMD EPYC).", "search for the saddle point, with the learned potential OrbMol-v2 (20 atoms): 352 s on 4 vCPUs (AMD EPYC).", "PBE0-D3(BJ) saddle search and vibrations, in the DFT code (20 atoms): 42 s on 8 vCPUs (AMD EPYC)."]}